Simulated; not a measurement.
{"formula": "Dy2NiSn6", "space_group": "Cmmm", "property": "plasma frequency and Fermi velocity", "method": {"name": "r²SCAN", "program": "Our DFT code and BoltzTraP2 26.3.1", "known_error": "In our tests on 28 metals, its plasma frequencies missed the measured ones by 13% in the median and were mostly too high, most of all in the magnets Fe and FeSn, at 1.7 and 2.6 times the measured."}, "notes": ["BoltzTraP2 interpolated the bands from 440 irreducible k-points. The sums over the Fermi surface are at 300 K, without spin–orbit coupling. The plasma frequency is Drude's, unscreened. All electrons are taken to have one mean free path λ, which isn't calculated. Correlations that make electrons heavier are left out.", "The remaining notes are on the crystal's structure and ground state.", "Dy is calculated as trivalent, with its 4f electrons held in the core, so their moment and levels are left out. Its PAW file is pslibrary's, regenerated with an added f projector that was set by agreement with VASP.", "The ground state's values with spin–orbit coupling are our DFT code's without it, plus the changes that VASP finds in r²SCAN, since our DFT code can't add it with our PAW files that hold 4f electrons in the core."], "structure": {"cell": {"a": 4.325, "b": 22.806, "c": 4.384}, "sites": [["Dy", "4i", 0, 0.1755, 0], ["Ni", "2c", 0.5, 0, 0.5], ["Sn", "4i", 0, 0.4318, 0], ["Sn", "4j", 0, 0.0688, 0.5], ["Sn", "4j", 0, 0.2934, 0.5]], "relaxed_in": "r²SCAN", "starting_structure": "a calculated one from the Materials Project"}, "values": {"plasma_frequency_eV": 4.47, "rms_fermi_velocity_1e5_m_per_s": 7.76, "resistivity_times_mean_free_path_1e-16_ohm_m2": 20.3, "lowest_plasma_frequency_eV": 2.49, "highest_plasma_frequency_eV": 5.45, "resistivity_times_mean_free_path_along_best_axis_1e-16_ohm_m2": 13.7, "resistivity_times_mean_free_path_along_worst_axis_1e-16_ohm_m2": 54.9}, "ground_state": {"method": "r²SCAN", "program": "our DFT code", "energy_above_hull_meV_per_atom": 0, "magnetic_order_without_4f_moments": "none"}, "notes_on_the_results": {"notes": ["The plasma frequency is 5.45 eV along a, 4.91 along c and 2.49 along b, with a root mean square of 4.47. On their own k-mesh, these sums have 0.31 states per eV and atom at the Fermi level.", "The resistivity times λ is 13.7 × 10⁻¹⁶ Ω m² along a, 17.6 along c and 54.9 along b, with a harmonic mean of 20.3."]}, "run_times": {"this_property": ["Our DFT code, r²SCAN single point with band energies, 5 runs (9 atoms, 243 k-points): from 9 s (bands at 176 k-points) to 20 s (bands at 320 k-points) on 16 vCPUs (AMD EPYC), summing to 71 s.", "BoltzTraP2, band interpolation and Boltzmann transport, 3 runs (9 atoms, 5 bands): from 6 s (85 irreducible k-points) to 7 s (440 irreducible k-points) on 4 vCPUs (AMD EPYC), summing to 20 s.", "Together these used 20 vCPU-minutes."]}}